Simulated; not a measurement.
{"formula": "CaNiCoO(PO4)2", "space_group": "Pm", "property": "relaxed structure and formation energy", "method": {"name": "r²SCAN+U (U = 2.4 eV on Ni and 2.3 eV on Co)", "program": "dft", "known_error": "On oxides and halides with a U in our tests, it missed measured formation enthalpies by 0.03 eV per atom and volumes by 1% on average. Its competing phases and elements may have used any of our builds. Put on one zero, their energies agreed within 0.13 meV per atom in nine of ten, but about one magnetic run in fifty ended in another state."}, "notes": ["DFT took every step of the relaxation. No distortion of lower symmetry was looked for, except any that an order of spins or orbitals brings, so the crystal may be unstable against one.", "The hull is built from a list of measured and predicted phases of these elements, in the same method. Most of those were relaxed by a learned potential and then loosely by DFT, which in a few left the potential's cell as it was.", "The energies of the metals with a U, and of O₂, F₂ and Cl₂, each have a shift that is fitted to measured formation enthalpies.", "A label such as Ca1 counts that element's sites, in the structure's order.", "The formation energy is relative to fcc Ca, Ni's fitted energy, Co's fitted energy, black P (measured enthalpies usually start from red P or else from white P, which lies higher) and O₂'s fitted energy.", "In our tests on oxides, the gap in r²SCAN with a U missed measured ones by 0.5 eV on average, and was about as often too wide as too narrow.", "r²SCAN+U can choose the wrong magnetic order, or give one to a crystal that really has none."], "caution": "Some of these results are doubtful; see the notes after them.", "structure": {"cell": {"a": 7.298, "b": 6.409, "c": 14.032, "beta": 90.81}, "sites": [["Ca", "1a", 0, 0, 0], ["Ca", "1a", 0.2457, 0, 0.4935], ["Ca", "1b", 0.4911, 0.5, 0.0623], ["Ca", "1b", 0.7478, 0.5, 0.5547], ["Ni", "2c", 0.3701, 0.2504, 0.2776], ["Ni", "2c", 0.8666, 0.2502, 0.7752], ["Co", "1a", 0.5134, 0, 0.8988], ["Co", "1a", 0.7133, 0, 0.3947], ["Co", "1b", 0.0274, 0.5, 0.1577], ["Co", "1b", 0.2082, 0.5, 0.6599], ["P", "1a", 0.0151, 0, 0.215], ["P", "1a", 0.2263, 0, 0.7116], ["P", "1a", 0.4833, 0, 0.0857], ["P", "1a", 0.7584, 0, 0.5814], ["P", "1b", 0.2654, 0.5, 0.4702], ["P", "1b", 0.5085, 0.5, 0.8413], ["P", "1b", 0.7267, 0.5, 0.3381], ["P", "1b", 0.9777, 0.5, 0.9701], ["O", "1a", 0.0497, 0, 0.7713], ["O", "1a", 0.2009, 0, 0.2691], ["O", "1a", 0.3271, 0, 0.008], ["O", "1a", 0.3946, 0, 0.7761], ["O", "1a", 0.5104, 0, 0.3378], ["O", "1a", 0.5777, 0, 0.5232], ["O", "1a", 0.658, 0, 0.0229], ["O", "1a", 0.73, 0, 0.8208], ["O", "1a", 0.8617, 0, 0.2848], ["O", "1a", 0.9003, 0, 0.4981], ["O", "1b", -0.0073, 0.5, 0.7223], ["O", "1b", 0.0879, 0.5, 0.5318], ["O", "1b", 0.1601, 0.5, 0.0273], ["O", "1b", 0.2318, 0.5, 0.214], ["O", "1b", 0.3465, 0.5, 0.7731], ["O", "1b", 0.4189, 0.5, 0.5468], ["O", "1b", 0.5394, 0.5, 0.2853], ["O", "1b", 0.6876, 0.5, 0.7854], ["O", "1b", 0.8379, 0.5, 0.0543], ["O", "1b", 0.8768, 0.5, 0.266], ["O", "2c", 0.0095, 0.1871, 0.1453], ["O", "2c", 0.2262, 0.1881, 0.6435], ["O", "2c", 0.2675, 0.3034, 0.4085], ["O", "2c", 0.4759, 0.1968, 0.1464], ["O", "2c", 0.5048, 0.3106, 0.9098], ["O", "2c", 0.7349, 0.3128, 0.4073], ["O", "2c", 0.7776, 0.1969, 0.6415], ["O", "2c", 0.9568, 0.3022, 0.9104]], "relaxed_in": "r²SCAN+U (U = 2.4 eV on Ni and 2.3 eV on Co)", "before_relaxation": {"source": "a calculated one from the Materials Project", "space_group": "Pm", "cell": {"a": 7.519, "b": 6.464, "c": 14.181, "beta": 90.39}, "sites": [["Ca", "1a", 0, 0, 0], ["Ca", "1a", 0.2426, 0, 0.4982], ["Ca", "1b", 0.4937, 0.5, 0.0594], ["Ca", "1b", 0.7406, 0.5, 0.5562], ["Ni", "2c", 0.3692, 0.249, 0.2779], ["Ni", "2c", 0.8702, 0.2498, 0.7775], ["Co", "1a", 0.5241, 0, 0.8952], ["Co", "1a", 0.7192, 0, 0.3943], ["Co", "1b", 0.0249, 0.5, 0.1601], ["Co", "1b", 0.2174, 0.5, 0.6607], ["P", "1a", 0.0182, 0, 0.2162], ["P", "1a", 0.2224, 0, 0.7158], ["P", "1a", 0.4784, 0, 0.0837], ["P", "1a", 0.7618, 0, 0.5833], ["P", "1b", 0.2627, 0.5, 0.472], ["P", "1b", 0.5189, 0.5, 0.8406], ["P", "1b", 0.7212, 0.5, 0.3385], ["P", "1b", 0.986, 0.5, 0.973], ["O", "1a", 0.0405, 0, 0.7658], ["O", "1a", 0.201, 0, 0.2665], ["O", "1a", 0.3278, 0, 0.0069], ["O", "1a", 0.3722, 0, 0.7886], ["O", "1a", 0.5144, 0, 0.3297], ["O", "1a", 0.5882, 0, 0.5202], ["O", "1a", 0.6519, 0, 0.021], ["O", "1a", 0.727, 0, 0.8304], ["O", "1a", 0.8702, 0, 0.289], ["O", "1a", 0.9124, 0, 0.5074], ["O", "1b", 0.0142, 0.5, 0.7256], ["O", "1b", 0.0893, 0.5, 0.535], ["O", "1b", 0.1606, 0.5, 0.0339], ["O", "1b", 0.2214, 0.5, 0.222], ["O", "1b", 0.3687, 0.5, 0.7682], ["O", "1b", 0.4131, 0.5, 0.549], ["O", "1b", 0.5357, 0.5, 0.2896], ["O", "1b", 0.7007, 0.5, 0.7906], ["O", "1b", 0.8428, 0.5, 0.0545], ["O", "1b", 0.8643, 0.5, 0.2639], ["O", "2c", 0.0045, 0.187, 0.1475], ["O", "2c", 0.236, 0.1883, 0.6476], ["O", "2c", 0.2666, 0.3021, 0.4116], ["O", "2c", 0.4744, 0.1977, 0.1444], ["O", "2c", 0.506, 0.3119, 0.9092], ["O", "2c", 0.7349, 0.312, 0.4076], ["O", "2c", 0.7671, 0.1984, 0.6439], ["O", "2c", 0.9718, 0.3024, 0.913]]}}, "values": {"formation_energy_eV_per_atom": -2.194, "energy_above_hull_meV_per_atom": 73, "band_gap_eV": 0.29, "gap_is_direct": false, "least_direct_gap_eV": 0.54, "density_g_per_cm3": 3.68, "volume_Å3_per_atom": 11.72, "magnetic_order": "ferrimagnetic", "kind_of_order_is_decided_in_this_method": false, "net_moment_μB_per_formula_unit": 0.5, "dimensions_of_bonding": 3, "is_polar": true, "nearest_neighbours_Å": {"P–O": 1.5, "Co–O": 1.67, "Ni–O": 2.0, "Ca–O": 2.28}, "neighbours": {"Ca1, Ca2 and Ca4": "6 O at 2.29 to 2.52 Å [CaO₆ octahedron, uneven bonds, angles 59 to 116°; more O from 2.93 Å]", "Ca3": "7 O (6 at 2.28 to 2.53 and 1 at 2.87 Å) [1 more O at 3.14 Å]", "Ni1 and Ni2": "6 O at 2.00 to 2.09 Å [NiO₆ octahedron, angles 73 to 108°]", "Co1 and Co4": "6 O at 1.81 to 2.22 Å [CoO₆ octahedron, uneven bonds, angles 70 to 112°]", "Co2 and Co3": "6 O (1 at 1.67 to 1.68 and 5 at 1.89 to 2.08 Å) [CoO₆ octahedron, uneven bonds, angles 72 to 102°]", "P1, P2, P3, P4, P5, P6, P7 and P8": "4 O at 1.50 to 1.57 Å", "O1, O2, O17 and O18": "1 P at 1.53 to 1.55 Å and 2 Ni at 2.02 to 2.09 Å", "O3, O6, O7, O10, O12, O13, O19, O21, O22, O25 and O26": "1 P at 1.54 to 1.57 Å, 1 Co at 1.98 to 2.08 Å (P–O–Co 92 to 137°) and 1 Ca at 2.37 to 2.53 Å", "O4, O9, O15 and O20": "1 P at 1.50 to 1.52 Å and 1 Co at 1.87 to 1.92 Å (P–O–Co 153 to 169°)", "O5 and O11": "1 Co at 1.67 to 1.81 Å and 2 Ni at 2.00 to 2.08 Å", "O8": "1 Co at 1.93 Å and 2 Ni at 2.00 Å", "O14": "1 Co at 1.68 Å, 2 Ni at 2.09 Å and 1 Ca at 2.87 Å", "O16": "1 P at 1.54 Å, 1 Co at 2.22 Å and 1 Ca at 2.40 Å", "O23, O24, O27 and O28": "1 P at 1.52 to 1.53 Å, 1 Ni at 2.01 to 2.04 Å and 1 Ca at 2.28 to 2.33 Å"}, "shortest_distances_of_other_pairs_Å": {"Ca–P": 3.02, "Ni–Ni": 3.2, "Ni–Co": 3.38, "Ca–Ni": 3.54, "Ca–Co": 3.65}, "lowest_mixture_of_other_formulas": [{"formula": "CaNi3(P2O7)2", "space_group": "P2_1/c", "share_of_atoms": 0.524, "formation_energy_eV_per_atom": -2.362, "structure_is_from": "the Materials Project"}, {"formula": "Ca2P2O7", "space_group": "P4_1", "share_of_atoms": 0.262, "formation_energy_eV_per_atom": -3.098}, {"formula": "Co3O4", "space_group": "Fd-3m", "share_of_atoms": 0.167, "formation_energy_eV_per_atom": -1.309, "structure_is_from": "the Materials Project"}, {"formula": "O2", "share_of_atoms": 0.048}], "energy_above_that_mixture_meV_per_atom": 73, "lower_form_from_a_second_start": {"space_group": "Pnma", "cell": {"a": 13.744, "b": 6.526, "c": 7.28}, "sites": [["Ca", "4c", 0.2148, 0.25, 0.1295], ["Ni", "4a", 0, 0, 0], ["Co", "4c", 0.1171, 0.25, 0.6621], ["P", "4c", 0.3047, 0.25, 0.6142], ["P", "4c", 0.4368, 0.25, 0.146], ["O", "4c", 0.0037, 0.25, 0.5183], ["O", "4c", 0.0596, 0.25, 0.8647], ["O", "4c", 0.2179, 0.25, 0.4729], ["O", "4c", 0.246, 0.25, 0.7956], ["O", "4c", 0.4986, 0.25, 0.3244], ["O", "8d", 0.1332, 0.5652, 0.6476], ["O", "8d", 0.1347, 0.5569, 0.0952]]}}, "notes_on_the_results": {"notes": ["Through their 6 O, Ca1, Ca2 and Ca4 each share an edge with 1 P, and corners with 2 Ni, 4 Co and 4 P. Through its 7 O, Ca3 shares edges with 2 Ni, 1 Co and 1 P, and corners with 3 Co and 4 P. Through its 6 O, Ni1 shares edges with 1 Ca and 2 Ni, and corners with 1 Ca, 2 Co and 4 P. Through its 6 O, Ni2 shares edges with 2 Ni, and corners with 2 Ca, 2 Co and 4 P. Through their 6 O, Co1, Co2 and Co4 each share an edge with 1 P, and corners with 4 Ca, 2 Ni and 3 P. Through its 6 O, Co3 shares edges with 1 Ca and 1 P, and corners with 3 Ca, 2 Ni and 3 P. Through its 4 O, each P shares edges with 0 to 1 Ca and 0 to 1 Co, and corners with 0 to 4 Ca, 2 Ni and 0 to 3 Co.", "Started from a learned potential's guess instead, DFT relaxes the crystal into another form, with space group Pnma and 11.66 Å³ per atom, which is 9 meV per atom lower, and which the energy above the hull doesn't count. That form is ferrimagnetic, with moments of up to 2.20 μB within atomic spheres.", "Neighbours in that form: Ca has 8 O (6 at 2.30 to 2.50 and 2 at 2.88 to 2.99 Å) [4 more O at 3.52 to 3.58 Å]. Ni has 6 O (2 at 2.01 and 4 at 2.07 Å) [NiO₆ octahedron, angles 71 to 109°]. Co has 6 O (1 at 1.67 and 5 at 1.88 to 2.07 Å) [CoO₆ octahedron, uneven bonds, angles 74 to 101°]. P1 and P2 have 4 O at 1.51 to 1.58 Å. O1 has 1 P at 1.51 Å and 1 Co at 1.88 Å (P–O–Co 161°). O2 has 1 Co at 1.67 Å, 2 Ni at 2.07 Å and 1 Ca at 2.88 Å. O3, O4 and O6 have 1 P at 1.54 to 1.58 Å, 1 Co at 1.95 to 2.07 Å (P–O–Co 93 to 135°) and 1 Ca at 2.42 to 2.50 Å. O5 has 1 P at 1.55 Å, 2 Ni at 2.07 Å and 1 Ca at 2.99 Å. O7 has 1 P at 1.52 Å, 1 Ni at 2.01 Å (P–O–Ni 134°) and 1 Ca at 2.30 Å. The shortest Ca–P distance is 3.05 Å, Ni–Ni 3.26 Å, Ni–Co 3.36 Å, Ca–Ni 3.50 Å and Ca–Co 3.66 Å.", "The other values and the later notes are of the crystal, and not of that form.", "No other structure of this formula was found to lie lower.", "The magnetic order is undecided, since the lowest states are too close to rank with confidence.", "Occupations of the d shells' natural orbitals, out of 1 for each spin, with U = 2.3 eV on Co and 2.4 eV on Ni: Ni1, majority 1.00 × 2, 0.99 × 2, 0.96 and minority 1.00 × 2, 0.97, 0.14, 0.13; Ni2, majority 1.00 × 3, 0.99, 0.92 and minority 1.00, 0.99, 0.95, 0.18, 0.14; Co4, majority 1.00 × 3, 0.99 × 2 and minority 0.82, 0.38, 0.26, 0.23, 0.15; Co3, majority 1.00 × 2, 0.99 × 2, 0.69 and minority 1.00, 0.44, 0.32, 0.31, 0.19. Other sites are left out.", "The electrons with a U may settle in several states, and this is the lowest that a search found in this cell.", "The band gap is indirect, from Γ to the zone-boundary point k = (0.5, 0.5, 0). Both edges of the gap belong to the majority spin. The least direct gap within one spin lies at the zone-boundary point k = (0.5, 0.5, −0.5). Here k is in the reciprocal axes of the conventional cell."]}, "run_times": {"relaxation_and_ground_state": ["The learned potential PET-OMat, first guess at the structure, which DFT may not use (56 atoms): 23 s on 4 vCPUs (AMD EPYC).", "r²SCAN+U single point, 79 runs: from 27 s (56 atoms, 24 k-points, light settings) to 14 min (56 atoms, 64 k-points, spin-polarised) on 4 vCPUs, summing to 5.1 h.", "r²SCAN+U single point, 46 runs (spin-polarised): from 18 s (56 atoms, 8 k-points, light settings) to 4.0 min (112 atoms, 32 k-points) on 16 vCPUs, summing to 91 min.", "r²SCAN+U single point, 3 runs (112 atoms, spin-polarised, light settings): from 6 s (12 k-points) to 8 s (18 k-points) on one H100 GPU, summing to 20 s.", "r²SCAN+U search for the lowest filling of the orbitals, 3 runs (56 atoms, 4 k-points, spin-polarised, light settings): 22 s to 8.7 min each on 16 vCPUs, summing to 12 min.", "r²SCAN+U search for the lowest filling of the orbitals (56 atoms, 4 k-points, spin-polarised, light settings): 1.8 min on 4 vCPUs (Intel Xeon 6975P-C).", "r²SCAN+U relaxation, 25 runs: from 88 s (56 atoms, 32 k-points, spin-polarised, 2 steps) to 18 min (112 atoms, 18 k-points, spin-polarised, 16 steps) on 16 vCPUs (AMD EPYC), summing to 2.0 h.", "r²SCAN+U single point with band energies (56 atoms, 64 k-points, bands at 92 k-points, spin-polarised): 4.8 min on 16 vCPUs (Intel Xeon).", "r²SCAN+U single point with band energies (56 atoms, 64 k-points, bands at 34 k-points, spin-polarised): 8 s on one H100 GPU.", "Together these used 82 vCPU-hours and 28 s of an H100."]}}